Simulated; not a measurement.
{"material": "In₂Se₃-tet on WSe₂", "family": "stacked monolayers of unlike semiconductors", "design": {"first": "WSe2", "second": "In2Se3-tet"}, "what": "The band offsets of one monolayer on another. The barrier for an electron is the second sheet's conduction edge less the first's, and for a hole the first's valence edge less the second's. Where a sheet's two faces are of different elements, the one named last faces the other sheet. A polar sheet's free structure may be given either way up. No sheet's stability was tested. Structures are Cartesian, in Å.", "method": "Each free sheet is relaxed in r²SCAN+rVV10 within its structure type, after a rough relaxation in PBEsol. Its band edges against the vacuum are HSE06's, with r²SCAN's shift by spin–orbit coupling. A slightly strained common cell, relaxed in r²SCAN+rVV10, adds the dipole that joining makes. It stands for a twisted or incommensurate stack, on which the spacing and binding depend. The sheets' mixing of states and screening of each other are left out, as are excitons, and an alloy is one ordered cell. All is in VASP, without spin polarisation.", "check_against_measurements": {"summary": "No barrier for electrons was scored against a measurement in this family. Five between dichalcogenides of Mo, W or Pt were missed by 0.07 eV on average (Baranowski 2017, Li 2021, Catanzaro 2023, Zhao 2024, Zhang 2025). The one that was found for another sheet, from MoS₂ into BN, is converted from two measurements for holes that disagree (Xing 2020, Huberich 2026), and the calculation is 1.3 eV under their mean. The barrier for holes failed its check, mostly through doubtful measurements that it missed by up to 2.8 eV, as from WSe₂ into SnS₂ (Zribi 2019). It was 0.4 to 0.5 eV too small into BN from three dichalcogenides (Ulstrup 2019, Sushko 2020, Magorrian 2022), and 0.4 too large from MoSe₂ into PbI₂ (Xiao 2020). From WS₂ into GaS it is 0.97 eV, against 0.58 for stoichiometric GaS and 0.92 for a sulphur-poor film (Lu 2021). The least change below is a guess from those misses. No binding energy was checked.", "properties": {"barrier for electrons": {"bar": "unchecked", "least_change_taken_as_resolved": "0.6 eV"}}, "failed": {"barrier for holes": "an error in a change of 1.12 eV, against a bar of 0.35 and 1.07 for predicting no change, mostly through three doubtful measurements among nine"}}, "caution": "Some of these results are doubtful; see the notes after them.", "first": {"name": "WSe2", "formula": "WSe2", "structure_type": "trigonal prisms, like MoS₂", "edges_against_the_facing_vacuum_eV": {"r2SCAN": {"valence": -5.308, "conduction": -3.622}, "HSE06": {"valence": -5.493, "conduction": -3.472}, "HSE06_with_spin_orbit_shift": {"valence": -5.248, "conduction": -3.527}}, "edges_in_this_cell's_zone": ["K", "K"], "gap_eV": 1.72, "least_direct_gap_eV": 1.72, "vacuum_rise_from_far_to_facing_side_eV": -0.0, "before_relaxing": {"symbols": ["Se", "W", "Se"], "cell": [[3.3667, 0.0, 0.0], [-1.68335, 2.915648, 0.0], [0.0, 0.0, 17.362545]], "positions": [[-0.0, 1.943765, 7.0], [0.0, 0.0, 8.681272], [-0.0, 1.943765, 10.362545]]}, "relaxed": {"symbols": ["Se", "W", "Se"], "cell": [[3.304491, 0.0, 0.0], [-1.652245, 2.861773, 0.0], [0.0, 0.0, 17.333978]], "positions": [[-0.0, 1.907849, 7.0], [-0.0, 0.0, 8.666989], [-0.0, 1.907849, 10.333978]]}}, "second": {"name": "In2Se3-tet", "formula": "In2Se3", "structure_type": "the polar α form, whose octahedral In is nearer the other sheet for oct, and whose tetrahedral In for tet", "edges_against_the_facing_vacuum_eV": {"r2SCAN": {"valence": -5.31, "conduction": -4.104}, "HSE06": {"valence": -5.556, "conduction": -3.999}, "HSE06_with_spin_orbit_shift": {"valence": -5.501, "conduction": -3.997}}, "edges_in_this_cell's_zone": ["Γ", "Γ"], "gap_eV": 1.504, "least_direct_gap_eV": 1.504, "vacuum_rise_from_far_to_facing_side_eV": -1.433, "before_relaxing": {"symbols": ["Se", "In", "Se", "In", "Se"], "cell": [[4.0348, 0.0, 0.0], [-2.0174, 3.494239, 0.0], [0.0, 0.0, 20.217328]], "positions": [[0.0, 0.0, 7.0], [0.0, 2.329493, 8.199109], [0.0, 2.329493, 10.819109], [2.0174, 1.164746, 12.018218], [0.0, 0.0, 13.217328]]}, "relaxed": {"symbols": ["Se", "In", "Se", "In", "Se"], "cell": [[4.032916, 0.0, 0.0], [-2.016458, 3.492607, 0.0], [0.0, 0.0, 20.744168]], "positions": [[0.0, 0.0, 7.0], [-0.0, 2.328405, 8.237844], [-0.0, 2.328405, 10.748834], [2.016458, 1.164202, 12.42927], [0.0, 0.0, 13.744168]]}}, "alignment": "type II, with electrons in In₂Se₃-tet and holes in WSe₂, 1.27 eV apart", "barriers_from_first_into_second_eV": {"electron": -0.452, "hole": 0.236}, "stack": {"principal_strains": [[0.0078, 0.0078], [-0.0076, -0.0076]], "spacing_A": 3.522, "rigid_binding_meV_per_A2": 14.55, "rise_of_second_sheet_by_the_dipole_eV": 0.018, "before_relaxing": {"symbols": ["Se", "W", "Se", "Se", "W", "Se", "Se", "W", "Se", "Se", "W", "Se", "Se", "W", "Se", "Se", "W", "Se", "Se", "W", "Se", "Se", "W", "Se", "Se", "W", "Se", "Se", "W", "Se", "Se", "W", "Se", "Se", "W", "Se", "Se", "W", "Se", "Se", "In", "Se", "In", "Se", "Se", "In", "Se", "In", "Se", "Se", "In", "Se", "In", "Se", "Se", "In", "Se", "In", "Se", "Se", "In", "Se", "In", "Se", "Se", "In", "Se", "In", "Se", "Se", "In", "Se", "In", "Se", "Se", "In", "Se", "In", "Se", "Se", "In", "Se", "In", "Se"], "cell": [[12.006982, 0.0, 0.0], [6.003492, 10.398353, 0.0], [0.0, 0.0, 27.354146]], "positions": [[10.621562, 8.265357, 7.0], [9.236141, 9.598479, 8.666989], [10.621562, 8.265357, 10.333978], [13.854211, 7.465484, 7.0], [12.46879, 8.798606, 8.666989], [13.854211, 7.465484, 10.333978], [5.079878, 6.665611, 7.0], [15.701438, 7.998733, 8.666989], [5.079878, 6.665611, 10.333978], [8.312527, 5.865737, 7.0], [6.927106, 7.198859, 8.666989], [8.312527, 5.865737, 10.333978], [11.545176, 5.065864, 7.0], [10.159754, 6.398986, 8.666989], [11.545176, 5.065864, 10.333978], [2.770843, 4.265991, 7.0], [13.392403, 5.599113, 8.666989], [2.770843, 4.265991, 10.333978], [6.003492, 3.466118, 7.0], [4.61807, 4.79924, 8.666989], [6.003492, 3.466118, 10.333978], [9.23614, 2.666244, 7.0], [7.850719, 3.999366, 8.666989], [9.23614, 2.666244, 10.333978], [12.468789, 1.866371, 7.0], [11.083368, 3.199493, 8.666989], [12.468789, 1.866371, 10.333978], [3.694456, 1.066498, 7.0], [2.309035, 2.39962, 8.666989], [3.694456, 1.066498, 10.333978], [6.927105, 0.266624, 7.0], [5.541684, 1.599747, 8.666989], [6.927105, 0.266624, 10.333978], [16.163246, 9.865104, 7.0], [8.774333, 0.799873, 8.666989], [16.163246, 9.865104, 10.333978], [7.388913, 9.06523, 7.0], [0.0, 0.0, 8.666989], [7.388913, 9.06523, 10.333978], [4.312328, 7.102235, 13.609978], [6.313492, 5.946862, 14.847822], [6.313492, 5.946862, 17.358812], [4.312327, 4.79149, 19.039248], [4.312328, 7.102235, 20.354146], [8.314655, 7.102235, 13.609978], [10.315819, 5.946862, 14.847822], [10.315819, 5.946862, 17.358812], [8.314655, 4.79149, 19.039248], [8.314655, 7.102235, 20.354146], [12.316982, 7.102235, 13.609978], [14.318146, 5.946862, 14.847822], [14.318146, 5.946862, 17.358812], [12.316982, 4.79149, 19.039248], [12.316982, 7.102235, 20.354146], [2.311164, 3.636118, 13.609978], [4.312328, 2.480745, 14.847822], [4.312328, 2.480745, 17.358812], [2.311163, 1.325373, 19.039248], [2.311164, 3.636118, 20.354146], [6.313491, 3.636118, 13.609978], [8.314655, 2.480745, 14.847822], [8.314655, 2.480745, 17.358812], [6.313491, 1.325373, 19.039248], [6.313491, 3.636118, 20.354146], [10.315818, 3.636118, 13.609978], [12.316982, 2.480745, 14.847822], [12.316982, 2.480745, 17.358812], [10.315818, 1.325373, 19.039248], [10.315818, 3.636118, 20.354146], [0.31, 0.17, 13.609978], [8.314656, 9.41298, 14.847822], [8.314656, 9.41298, 17.358812], [6.313491, 8.257608, 19.039248], [0.31, 0.17, 20.354146], [4.312327, 0.17, 13.609978], [12.316983, 9.41298, 14.847822], [12.316983, 9.41298, 17.358812], [10.315819, 8.257608, 19.039248], [4.312327, 0.17, 20.354146], [8.314654, 0.17, 13.609978], [16.31931, 9.41298, 14.847822], [16.31931, 9.41298, 17.358812], [14.318146, 8.257608, 19.039248], [8.314654, 0.17, 20.354146]]}, "relaxed": {"symbols": ["Se", "W", "Se", "Se", "W", "Se", "Se", "W", "Se", "Se", "W", "Se", "Se", "W", "Se", "Se", "W", "Se", "Se", "W", "Se", "Se", "W", "Se", "Se", "W", "Se", "Se", "W", "Se", "Se", "W", "Se", "Se", "W", "Se", "Se", "W", "Se", "Se", "In", "Se", "In", "Se", "Se", "In", "Se", "In", "Se", "Se", "In", "Se", "In", "Se", "Se", "In", "Se", "In", "Se", "Se", "In", "Se", "In", "Se", "Se", "In", "Se", "In", "Se", "Se", "In", "Se", "In", "Se", "Se", "In", "Se", "In", "Se", "Se", "In", "Se", "In", "Se"], "cell": [[12.006982, 0.0, 0.0], [6.003492, 10.398353, 0.0], [0.0, 0.0, 27.617797]], "positions": [[10.619984, 8.266291, 7.009596], [9.23598, 9.599479, 8.668157], [10.620249, 8.265673, 10.328396], [13.856057, 7.467446, 7.007896], [12.468004, 8.798148, 8.667187], [13.858745, 7.466308, 10.324996], [5.081425, 6.668087, 7.004075], [15.703823, 7.998335, 8.666341], [5.08653, 6.66068, 10.315645], [8.314064, 5.865927, 7.005831], [6.930291, 7.198145, 8.664182], [8.311923, 5.858286, 10.320707], [11.543942, 5.063802, 7.008898], [10.160186, 6.398153, 8.667112], [11.54687, 5.066423, 10.327306], [2.768613, 4.266668, 7.00261], [13.392515, 5.601224, 8.663862], [2.775928, 4.271448, 10.313516], [6.004084, 3.464801, 7.0], [4.618919, 4.799886, 8.654711], [5.999896, 3.464489, 10.307423], [9.237272, 2.664, 7.007718], [7.85078, 3.996872, 8.660031], [9.230696, 2.662419, 10.325098], [12.46632, 1.865865, 7.009998], [11.081599, 3.199769, 8.669446], [12.469254, 1.871018, 10.328202], [3.692173, 1.06567, 7.005354], [2.307298, 2.402483, 8.66287], [3.691078, 1.073806, 10.319062], [6.928135, 0.264615, 7.006621], [5.539884, 1.59838, 8.658801], [6.921004, 0.26763, 10.323468], [16.164695, 9.865348, 7.01085], [8.772824, 0.797745, 8.667978], [16.163858, 9.86339, 10.330024], [7.389015, 9.067097, 7.009878], [0.000442, 0.000528, 8.671337], [7.390359, 9.063771, 10.328225], [4.306415, 7.105117, 13.848433], [6.314162, 5.949792, 15.10102], [6.313296, 5.948435, 17.607689], [4.31216, 4.791644, 19.291694], [4.312033, 7.102159, 20.616865], [8.3145, 7.107115, 13.841729], [10.316827, 5.946212, 15.09692], [10.315602, 5.94752, 17.605124], [8.314958, 4.792668, 19.291086], [8.314439, 7.102694, 20.616933], [12.31418, 7.100867, 13.838036], [14.314258, 5.946901, 15.099299], [14.317488, 5.946602, 17.606788], [12.317606, 4.792361, 19.291001], [12.317367, 7.102389, 20.616829], [2.308092, 3.629336, 13.848972], [4.311795, 2.47843, 15.099748], [4.312431, 2.481368, 17.60638], [2.312603, 1.325407, 19.291338], [2.311745, 3.636051, 20.617067], [6.316442, 3.638553, 13.855331], [8.318847, 2.480026, 15.101133], [8.315366, 2.481324, 17.607789], [6.311784, 1.324824, 19.291419], [6.313217, 3.63609, 20.616434], [10.317304, 3.636942, 13.839645], [12.315193, 2.477769, 15.101038], [12.316533, 2.481062, 17.608018], [10.316044, 1.323116, 19.289513], [10.31632, 3.635532, 20.616052], [0.309571, 0.169196, 13.839086], [8.313375, 9.412823, 15.099875], [8.314858, 9.414236, 17.606881], [6.311663, 8.25902, 19.290212], [0.308896, 0.169324, 20.617797], [4.316483, 0.165919, 13.844407], [12.317723, 9.412869, 15.098754], [12.318119, 9.412237, 17.606492], [10.316225, 8.257163, 19.291158], [4.31224, 0.169475, 20.617744], [8.318408, 0.170633, 13.841471], [16.319955, 9.416335, 15.097953], [16.319453, 9.413321, 17.606421], [14.319293, 8.258729, 19.290816], [8.315002, 0.169944, 20.617416]]}}, "notes_on_the_results": {"warnings": ["One barrier is too near zero for this method to settle the type of alignment."]}, "run_times": ["r²SCAN+rVV10 relaxation of a free sheet in VASP, on 10×10 k-points (3 atoms): 314 s on 16 vCPUs (Intel Xeon).", "r²SCAN and HSE06 bands of a free sheet in VASP, on 18×18 k-points (3 atoms): 209 s on 16 vCPUs (Intel Xeon).", "r²SCAN bands of a free sheet with spin–orbit coupling in VASP, on 36×36 k-points (3 atoms): 575 s on 16 vCPUs (AMD EPYC).", "r²SCAN+rVV10 relaxation of a free sheet in VASP, on 8×8 k-points (5 atoms): 721 s on 16 vCPUs (AMD EPYC).", "r²SCAN and HSE06 bands of a free sheet in VASP, on 12×12 k-points (5 atoms): 525 s on 16 vCPUs (Intel Xeon).", "r²SCAN bands of a free sheet with spin–orbit coupling in VASP, on 24×24 k-points (5 atoms): 746 s on 16 vCPUs (AMD EPYC).", "r²SCAN+rVV10 search for the stack's spacing in VASP, on 2×2 k-points (84 atoms): 2,729 s on 60 vCPUs (AMD EPYC).", "r²SCAN+rVV10 relaxation of the stack in VASP, on 2×2 k-points (84 atoms): 2,166 s on 60 vCPUs (AMD EPYC).", "r²SCAN+rVV10 energy and dipole of the stack in VASP, on 2×2 k-points (84 atoms): 1,824 s on 60 vCPUs (Intel Xeon).", "r²SCAN+rVV10 energy and dipole of the stack's lower sheet in VASP, on 2×2 k-points (39 atoms): 527 s on 60 vCPUs (AMD EPYC).", "r²SCAN+rVV10 energy and dipole of the stack's upper sheet in VASP, on 2×2 k-points (45 atoms): 926 s on 60 vCPUs (AMD EPYC)."]}